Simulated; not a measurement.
{"formula": "SnGeTe2", "space_group": "R3m", "property": "point defect", "of": {"defect": "Sb on Sn's site"}, "method": {"name": "HSE06 supercell at one k-point, with the atoms held where r²SCAN+rVV10 left them after a search in PBEsol, and corrected for its size", "program": "VASP 6.6.1, with our DFT code for the band gap and the permittivities, and pydefect 0.10.1 for the correction", "known_error": "Twenty donors' levels were 0.13 eV from measured ones on average, but the eight deeper than 0.1 eV were 0.3 off and the worst 1.2."}, "notes": ["Charges from +1 to −1 were calculated, in a supercell of 48 atoms whose images lie 12.0 Å apart. There, at one mean-value k-point, away from Γ, VASP relaxed ten defect structures with PBEsol, and then, with r²SCAN+rVV10, the best at each charge that the defect held. A relaxation stops, often at its first step in the second functional, once it is predicted to gain under 4 meV more in the first or 8 meV in the second, and that gain is counted. One that runs out of steps may have up to 50 meV left. The size correction (after Kumagai and Oba) uses a static permittivity of 23 to 30 by axis.", "Only the nearest neighbours are listed, so longer bonds may be left out.", "A shallow level's depth isn't the hybrid's own, since the model takes its mass and permittivity from the study in r²SCAN.", "The remaining notes are on the crystal's structure and ground state.", "With spin–orbit coupling a gap in r²SCAN+rVV10 is usually too narrow, so it needn't be nearer the real one than the gap without."], "caution": "Some of these results are doubtful; see the notes after them.", "structure": {"cell": {"a": 4.184, "c": 24.708}, "sites": [["Sn", "3a", 0, 0, 0], ["Ge", "3a", 0, 0, 0.1752], ["Te", "3a", 0, 0, 0.5974], ["Te", "3a", 0, 0, 0.7841]], "relaxed_in": "r²SCAN+rVV10", "starting_structure": "a calculated one from the Alexandria database"}, "values": {"host_band_gap_eV": 0.28, "stable_charges": [0, -1], "transition_levels": [{"charges": "0/-1", "above_valence_band_eV": 0.0, "below_conduction_band_eV": 0.28, "kind": "shallow acceptor"}]}, "ground_state": {"method": "r²SCAN+rVV10", "program": "our DFT code", "energy_above_hull_meV_per_atom": 63, "magnetic_order": "none"}, "notes_on_the_results": {"notes": ["VASP then ran HSE06 on three of the defect's structures and on the perfect cell, with the atoms held. Those are the states that were stable in r²SCAN or might become so, and the hybrid hasn't tested any other charge. The valence-band top is the perfect cell's highest level, moved by r²SCAN's step from its k-point to the true top, and the gap of 0.3 eV is HSE06's by our DFT code. Spin–orbit coupling is left out, and may narrow that gap by up to a few tenths of an eV.", "As the Fermi level rises through the gap, the defect's charge goes from 0 to −1. (0/−1) is shallow: no deeper state of its hole was found, and a hydrogen-like model with a calculated band mass of 0.4 free-electron masses binds it by under 0.01 eV. No positive state was found to be stable in the gap (though the crossing (+1/−1) lies only 0.10 eV inside the valence band).", "Counting from the valence-band top, the study from r²SCAN+rVV10's energies, in the same gap, has (0/−1) shallow, under 0.01 eV from the valence-band top by a hydrogen-like model.", "At a charge of −1, it has 4 Te at 2.98 to 3.20 Å and 2 Sn at 3.17 to 3.37 Å, where Sn had 3 Te at 2.96 Å (of which 1 Te is now 4.14 Å away), and lies 1.1 Å off the site.", "In HSE06 some of the charge is in a band at a charge of 0, so that state is left out.", "These further numbers aren't settled. A state at a charge of 0 isn't counted, since some of the charge is in a band. If it is counted, then by HSE06's own states, at +1, 0 and −1, (0/−1) lies 0.22 eV inside the valence band. The energy of so spread a hole depends on the cell. At its one k-point, the perfect crystal's highest filled level lies 0.26 eV below the valence-band top, and the hole gains up to 0.09 eV by exchange with itself.", "The remaining notes are on the crystal's structure and ground state.", "Another structure of this formula, one from Alexandria in space group R-3m, lies 27 meV per atom below the crystal.", "In r²SCAN+rVV10, a gap as narrow as this crystal's is often half the real one, or less."]}, "run_times": {"this_property": ["Our DFT code, r²SCAN single point, 2 runs (4 atoms): 3 s (100 k-points) and 6 s (392 k-points) on 4 vCPUs (AMD EPYC).", "Our DFT code, r²SCAN single point with band energies, 6 runs (4 atoms): from 4 s (242 k-points, bands at 9 k-points) to 9 s (242 k-points, bands at 151 k-points) on 4 vCPUs (AMD EPYC), summing to 40 s.", "Our DFT code, HSE06 single point with band energies (4 atoms, 196 k-points, bands at 7 k-points): 1.7 min on 16 vCPUs (AMD EPYC).", "Our DFT code, r²SCAN DFPT Γ-point phonons, permittivity and Born charges with their ground state (4 atoms, 242 k-points, 1,024-point k-mesh for the density and further k-points of its own for the field's response): 35 s on 16 vCPUs (AMD EPYC).", "pydefect, finite-size charge corrections, 11 runs: 2 to 3 s each on 4 vCPUs, summing to 27 s.", "Its runs, timed or not, include those on the perfect crystal, and the semilocal search for the defect's structures."]}}